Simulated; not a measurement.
{"formula": "Sr3Zn4Sn2", "space_group": "C2/m", "property": "plasma frequency and Fermi velocity", "method": {"name": "r²SCAN", "program": "The DFT code and BoltzTraP2 26.3.1", "known_error": "In our tests on 28 metals, its plasma frequencies missed the measured ones by 13% in the median and were mostly too high, most of all in the magnets Fe and FeSn, at 1.7 and 2.6 times the measured."}, "notes": ["BoltzTraP2 interpolated the bands from 642 irreducible k-points. The sums over the Fermi surface are at 300 K, without spin–orbit coupling. The plasma frequency is Drude's, unscreened. All electrons are taken to have one mean free path λ, which isn't calculated. Correlations that make electrons heavier are left out."], "values": {"plasma_frequency_eV": 3.19, "rms_fermi_velocity_1e5_m_per_s": 5.34, "resistivity_times_mean_free_path_1e-16_ohm_m2": 28.1, "lowest_plasma_frequency_eV": 2.51, "highest_plasma_frequency_eV": 3.61, "resistivity_times_mean_free_path_along_best_axis_1e-16_ohm_m2": 20.6, "resistivity_times_mean_free_path_along_worst_axis_1e-16_ohm_m2": 52.9}, "structure": {"cell": {"a": 11.823, "b": 4.605, "c": 9.184, "beta": 104.85}, "sites": [["Sr", "2a", 0, 0, 0], ["Sr", "4i", 0.3322, 0, 0.3339], ["Zn", "4i", 0.0512, 0, 0.3947], ["Zn", "4i", 0.276, 0, 0.9507], ["Sn", "4i", 0.3906, 0, 0.7259]], "relaxed_in": "r²SCAN", "starting_structure": "a calculated one from the Alexandria database"}, "ground_state": {"method": "r²SCAN", "program": "dft", "energy_above_hull_meV_per_atom": 40, "magnetic_order": "none"}, "notes_on_the_results": {"notes": ["The plasma frequency is 3.61 eV along a, 3.35 along b and 2.51 normal to the ab plane, with a root mean square of 3.19. On their own k-mesh, these sums have 0.37 states per eV and atom at the Fermi level.", "The resistivity times λ is 20.6 × 10⁻¹⁶ Ω m² at 5° from the normal to the bc plane, 25.4 along b and 52.9 at 5° from c, with a harmonic mean of 28.1."]}, "run_times": {"this_property": ["r²SCAN single point with band energies, 5 runs (9 atoms, 200 k-points): from 11 s (bands at 86 k-points) to 24 s (bands at 320 k-points) on 16 vCPUs (AMD EPYC), summing to 92 s.", "BoltzTraP2, band interpolation and Boltzmann transport, 3 runs (9 atoms, 4 bands): from 3 s (86 irreducible k-points) to 4 s (642 irreducible k-points) on 4 vCPUs (AMD EPYC), summing to 10 s.", "Together these used 25 vCPU-minutes."]}}